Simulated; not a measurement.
{"material": "amorphous Si₇₇B₁₂Zr₁₁ oxide", "family": "silicate glasses and oxynitrides", "design": {"base": "Si", "second": "Zr", "second_percent": 11, "third": "B", "third_percent": 12, "fourth": null, "fourth_percent": 0, "nitrogen": 0}, "nominal_atomic_percent": {"B": 4.08, "O": 65.99, "Si": 26.19, "Zr": 3.74}, "method": "One cell of this glass, which learned potentials quenched from the melt and DFT then relaxed. One cell's values scatter about the glass's. Springs kept the hot anions from pairing. So fast a quench leaves more disorder than a real glass has, and the composition may really crystallise or unmix. VASP then calculated the cells in r²SCAN+rVV10 at one k-point, without spin. A cell counts as relaxed if no force is over 0.15 eV/Å. A learned potential proposes how the ions follow a strain or a field, and directions in which it slides are pinned. That can leave one cell's modulus a fifth too high. The moduli are Voigt's averages, an upper bound. Neighbours are counted within 1.32 times the cation's usual distance to its three nearest anions, and their means are over the cations. The mean bond length averages each kind of bond's median. The formation energy is from the elements' crystals and molecules, whose runs had their own cutoff and k-meshes, with no correction. The electrons' responses are plain r²SCAN's. The spectrum is of independent electrons on a finer mesh, with the empty bands raised by HSE06's shift. Tauc's line is fitted where α is 30,000 to 200,000 per cm, and no gap is given where it ends well below the cells' lowest transitions. The index is at 633 nm, from ε∞ in a finite field, with that spectrum's dispersion.", "check_against_measurements": {"summary": "Against measurements on dense films and bulk glasses of oxides and oxynitrides, this method's mean error, and its root-mean-square error in a change, were: density 1% low and 5% (45 cases); Young's modulus 18% low and 21% (29 cases); index 1% high and 3% (34 cases); dielectric constant κ 3% low and 37% (76 cases); Tauc gap 13% low and 23% (31 cases, and 1 with no value). Over amorphous materials of all sorts, they were 1% high and 2% for 50 bond lengths, and 1% high and 13% for 53 coordination numbers. No formation energy or thermal conductivity was compared.", "properties": {"density": {"bar": "met", "least_change_taken_as_resolved": "12%"}, "Young's modulus": {"bar": "missed, with an error in a change of 21% (23% among films), against a bar of 11% and 64% for predicting no change", "least_change_taken_as_resolved": "26%"}, "refractive index": {"bar": "missed, with an error in a change of 4.1% among films, against a bar of 3.5% and 19% for predicting no change", "least_change_taken_as_resolved": "7%"}, "dielectric constant κ": {"bar": "missed, with an error in a change of 37% (45% among films), against a bar of 15% and 90% for predicting no change", "least_change_taken_as_resolved": "45%"}, "Tauc gap": {"bar": "missed, with an error in a change of 23%, against a bar of 9% and 39% for predicting no change", "least_change_taken_as_resolved": "26%"}, "mean bond length": {"bar": "missed, with an error in a change of 2.7% among films, against a bar of 2% and 22% for predicting no change", "least_change_taken_as_resolved": "4%"}, "mean coordination number": {"bar": "missed, with an error in a change of 13% (15% among films), against a bar of 10% and 69% for predicting no change", "least_change_taken_as_resolved": "17%"}}}, "atoms_in_the_cell": {"B": 4, "O": 66, "Si": 26, "Zr": 4}, "density_g_per_cm3": 2.56, "youngs_modulus_gpa": 58.765, "mean_coordination": 4.0, "mean_bond_length_angstrom": 1.654, "formation_energy_ev_per_atom": -2.976, "bulk_modulus_gpa": 35.355, "shear_modulus_gpa": 24.025, "failures": [], "structure_from_the_learned_potential": {"cubic_cell_side_angstrom": 11.327, "positions_angstrom": {"B": [[1.122, 7.111, 5.329], [10.883, 1.478, 11.183], [7.052, 6.676, 7.405], [4.321, 3.44, 5.75]], "O": [[8.908, 4.844, 1.732], [10.829, 1.705, 9.833], [4.474, 1.821, 0.157], [11.258, 5.134, 3.022], [7.93, 1.232, 2.224], [6.584, 3.944, 0.367], [9.949, 9.88, 7.448], [2.829, 7.553, 11.123], [4.804, 2.025, 8.812], [2.181, 3.763, 3.136], [2.948, 11.3, 1.482], [5.801, 9.514, 5.523], [3.798, 9.065, 7.269], [9.2, 8.162, 9.862], [10.001, 4.564, 9.469], [3.947, 4.762, 5.717], [10.441, 0.422, 2.629], [6.974, 7.522, 8.419], [6.767, 9.16, 10.58], [6.387, 0.374, 4.18], [1.483, 6.471, 6.442], [2.431, 9.581, 9.508], [6.853, 3.581, 8.825], [0.247, 0.573, 7.44], [4.1, 1.986, 2.72], [7.996, 6.628, 6.452], [10.203, 5.359, 6.883], [5.14, 10.756, 9.173], [5.487, 3.144, 6.405], [7.947, 10.926, 6.063], [3.473, 6.03, 7.978], [5.59, 0.053, 1.722], [11.05, 10.419, 5.183], [0.643, 4.032, 0.826], [7.937, 4.026, 6.44], [7.587, 9.943, 2.538], [5.511, 0.458, 6.751], [1.351, 7.264, 8.993], [7.042, 0.664, 10.485], [1.004, 9.319, 3.232], [10.734, 2.949, 7.526], [4.65, 7.23, 5.757], [7.669, 7.295, 2.236], [7.34, 6.582, 10.769], [1.983, 7.1, 4.263], [7.601, 10.228, 8.55], [9.065, 0.983, 8.012], [5.994, 5.605, 7.273], [1.056, 4.793, 8.328], [10.52, 6.509, 0.149], [0.359, 8.747, 10.892], [3.322, 9.302, 4.648], [1.707, 1.261, 3.603], [1.313, 9.602, 7.123], [0.509, 0.742, 0.408], [3.095, 0.193, 7.809], [9.498, 8.845, 1.019], [3.526, 2.534, 5.147], [3.285, 8.215, 2.243], [2.197, 5.923, 1.717], [9.612, 8.733, 3.552], [11.296, 7.823, 5.243], [4.816, 6.316, 1.181], [9.901, 2.162, 0.646], [9.748, 2.918, 3.211], [9.079, 5.235, 4.424]], "Si": [[8.52, 8.647, 2.32], [10.562, 1.541, 8.253], [6.621, 10.599, 9.798], [10.81, 4.444, 8.085], [8.85, 5.293, 6.008], [6.888, 0.058, 2.66], [4.64, 0.608, 8.137], [9.494, 1.635, 2.225], [6.593, 3.885, 7.321], [7.589, 7.916, 9.907], [4.421, 5.949, 6.677], [1.841, 6.146, 7.968], [3.343, 6.94, 1.208], [4.248, 0.941, 1.469], [1.752, 8.288, 10.184], [10.224, 8.058, 11.138], [8.633, 10.83, 7.514], [6.389, 11.028, 5.635], [11.317, 10.448, 6.79], [2.653, 9.982, 7.966], [1.28, 4.69, 2.181], [10.968, 9.087, 4.273], [2.862, 2.386, 3.658], [9.737, 4.539, 3.123], [2.453, 8.478, 3.563], [4.385, 8.831, 5.793]], "Zr": [[6.758, 5.772, 1.093], [10.221, 4.59, 0.099], [1.083, 0.041, 2.198], [6.04, 2.438, 10.427]]}}, "structure_relaxed_by_dft": {"cubic_cell_side_angstrom": 11.249, "positions_angstrom": {"B": [[1.153, 7.031, 5.347], [10.749, 1.498, 11.089], [7.005, 6.613, 7.372], [4.319, 3.355, 5.716]], "O": [[8.841, 4.808, 1.683], [10.68, 1.833, 9.757], [4.426, 1.748, 0.043], [11.202, 5.088, 2.938], [7.819, 1.234, 2.229], [6.571, 3.892, 0.322], [9.86, 9.82, 7.394], [2.89, 7.592, 11.042], [4.753, 2.112, 8.664], [2.19, 3.713, 3.039], [2.89, 11.148, 1.382], [5.758, 9.392, 5.519], [3.779, 9.003, 7.306], [9.182, 8.158, 9.801], [9.82, 4.613, 9.33], [3.83, 4.621, 5.929], [10.335, 0.399, 2.602], [6.923, 7.448, 8.394], [6.728, 9.105, 10.511], [6.214, 0.335, 4.114], [1.6, 6.474, 6.474], [2.375, 9.638, 9.499], [6.943, 3.441, 8.691], [0.237, 0.596, 7.426], [4.069, 1.921, 2.595], [7.918, 6.62, 6.387], [10.195, 5.425, 6.774], [5.076, 10.76, 9.149], [5.58, 3.096, 6.203], [7.887, 10.867, 5.953], [3.473, 6.006, 8.121], [5.534, 11.223, 1.618], [10.994, 10.362, 5.152], [0.641, 3.967, 0.735], [7.98, 4.031, 6.339], [7.523, 9.862, 2.564], [5.467, 0.448, 6.698], [1.309, 7.299, 8.999], [7.052, 0.669, 10.409], [0.989, 9.199, 3.225], [10.647, 2.99, 7.42], [4.6, 7.106, 5.835], [7.585, 7.208, 2.308], [7.391, 6.535, 10.74], [1.957, 6.963, 4.229], [7.492, 10.164, 8.435], [8.97, 1.009, 7.919], [5.986, 5.503, 7.28], [1.02, 4.812, 8.353], [10.483, 6.45, 0.144], [0.382, 8.739, 10.959], [3.263, 9.165, 4.697], [1.689, 1.202, 3.507], [1.3, 9.543, 7.103], [0.437, 0.7, 0.335], [3.053, 0.242, 7.723], [9.403, 8.745, 1.064], [3.555, 2.479, 5.03], [3.299, 8.141, 2.267], [2.182, 5.887, 1.619], [9.532, 8.629, 3.598], [0.002, 7.756, 5.28], [4.812, 6.259, 1.161], [9.785, 2.169, 0.661], [9.649, 2.909, 3.217], [9.04, 5.302, 4.334]], "Si": [[8.441, 8.558, 2.371], [10.455, 1.596, 8.173], [6.572, 10.539, 9.727], [10.714, 4.482, 7.998], [8.831, 5.34, 5.918], [6.786, 0.035, 2.619], [4.591, 0.658, 8.066], [9.386, 1.627, 2.229], [6.639, 3.802, 7.201], [7.572, 7.868, 9.855], [4.376, 5.847, 6.793], [1.841, 6.153, 8.026], [3.351, 6.91, 1.184], [4.194, 0.865, 1.353], [1.75, 8.321, 10.178], [10.171, 8.005, 11.104], [8.546, 10.774, 7.421], [6.313, 10.925, 5.572], [11.238, 10.396, 6.763], [2.626, 9.957, 7.943], [1.287, 4.638, 2.082], [10.897, 8.997, 4.293], [2.853, 2.325, 3.563], [9.678, 4.527, 3.071], [2.431, 8.36, 3.57], [4.348, 8.711, 5.831]], "Zr": [[6.745, 5.71, 1.117], [10.124, 4.536, 0.03], [1.034, 11.222, 2.112], [6.023, 2.421, 10.304]]}}, "run_times": ["melt and quench on the learned potential PET-MAD-S 1.6 (with VASP's single points, to correct its pressure), 6 runs (97 to 100 atoms): 3,748 to 6,854 s each on 4 vCPUs (Intel Xeon).", "r²SCAN+rVV10 relaxation in VASP, 6 runs (97 to 100 atoms): 265 to 784 s each on 16 vCPUs (AMD EPYC, Intel Xeon).", "r²SCAN response to a field in VASP, 4 runs (97 to 100 atoms): 851 to 1,855 s each on 16 vCPUs (AMD EPYC, Intel Xeon).", "r²SCAN response to a field in VASP (again, by damped steps, as the Born charges had missed their sum rule), 2 runs (97 to 100 atoms): 933 to 2,198 s each on 16 vCPUs (AMD EPYC, Intel Xeon).", "r²SCAN+rVV10 force constants in VASP, 4 runs (97 to 100 atoms): 381 to 684 s each on 16 vCPUs (AMD EPYC, Intel Xeon).", "r²SCAN+rVV10 elastic constants in VASP, 6 runs (97 to 100 atoms): 703 to 1,131 s each on 16 vCPUs (AMD EPYC, Intel Xeon).", "HSE06 levels in VASP, 4 runs (97 to 100 atoms): 120 to 154 s each on 16 vCPUs (AMD EPYC).", "r²SCAN optical spectrum in VASP, 4 runs (97 to 100 atoms): 404 to 888 s each on 16 vCPUs (AMD EPYC, Intel Xeon)."]}